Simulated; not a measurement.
{"material": "amorphous C₈₃Si₁₀N₇ at 3.096 g/cm³", "nominal_atomic_percent": {"C": 83.0, "N": 7.0, "Si": 10.0}, "how_its_cells_were_made": "Learned potentials (NEPs) cooled 6 melts of about 100 atoms (starting temperature 4800 to 5400 K) at 12 to 720 K/ps, at the stated density. Of several coolings of each, the amorphous one of lowest energy was annealed by the learned potential PET-MAD. The amorphous ones were 6 from NEP89. VASP, in r²SCAN+rVV10 without spin, then relaxed each glass's atoms at 0 K. Springs hindered gas molecules from forming while it was hot. The density is an input. So fast a quench leaves far more dangling bonds than a real film has, and the composition may really crystallise or unmix.", "cell": "Number 6 of 6. One cell's values scatter about the glass's.", "atoms_in_the_cell": {"C": 85, "N": 8, "Si": 10}, "structure": {"method": "A learned potential's quench, last relaxed in r²SCAN+rVV10 by our DFT code.", "cubic_cell_side_angstrom": 9.119, "positions_angstrom": {"C": [[8.5, 7.0, 4.26], [0.37, 7.27, 5.23], [5.59, 6.75, 8.88], [1.66, 7.79, 1.46], [4.12, 4.79, 3.75], [2.68, 8.26, 2.58], [2.07, 4.62, 5.93], [4.52, 0.31, 4.27], [4.99, 1.83, 6.18], [0.76, 0.28, 3.47], [7.78, 0.83, 4.05], [2.29, 6.97, 3.45], [2.87, 4.01, 3.38], [8.29, 6.58, 0.31], [7.56, 3.67, 3.18], [7.9, 3.89, 1.84], [5.35, 2.84, 2.83], [2.16, 0.28, 3.35], [3.13, 0.83, 4.31], [8.21, 4.32, 8.12], [3.48, 5.69, 1.73], [1.8, 4.08, 4.54], [7.57, 0.14, 2.85], [3.89, 5.07, 7.6], [8.87, 4.91, 1.53], [8.08, 6.39, 1.85], [8.92, 8.66, 2.5], [0.49, 8.61, 1.13], [3.03, 7.66, 6.93], [4.98, 4.22, 2.63], [7.07, 7.01, 4.47], [6.13, 5.33, 6.9], [7.09, 5.21, 7.84], [2.8, 5.44, 8.5], [3.56, 2.01, 6.35], [8.98, 7.76, 6.5], [6.76, 1.71, 4.55], [6.64, 7.55, 5.68], [4.76, 4.9, 1.34], [4.43, 1.77, 2.36], [1.65, 2.57, 4.63], [2.8, 1.82, 5.19], [6.15, 6.79, 3.38], [0.43, 2.08, 5.23], [8.52, 4.03, 4.19], [7.6, 8.14, 6.49], [5.93, 3.01, 6.18], [3.09, 6.34, 0.46], [5.24, 8.03, 6.01], [1.94, 7.62, 7.95], [4.39, 7.32, 6.99], [4.33, 8.01, 4.79], [9.02, 3.78, 6.92], [5.54, 1.04, 5.06], [1.17, 6.65, 2.52], [0.96, 5.14, 2.43], [4.92, 0.39, 2.84], [5.67, 4.36, 5.92], [7.25, 2.43, 5.84], [0.61, 4.54, 3.8], [4.68, 7.22, 3.46], [5.91, 5.88, 1.02], [3.45, 4.82, 6.2], [0.01, 5.22, 9.1], [1.44, 4.85, 8.4], [2.89, 7.8, 5.5], [8.92, 7.14, 2.85], [4.19, 8.25, 2.34], [2.3, 7.4, 0.24], [5.68, 0.39, 6.39], [8.47, 3.28, 5.5], [6.94, 6.13, 8.93], [9.08, 1.03, 4.34], [6.5, 2.75, 3.53], [3.65, 6.18, 3.19], [8.81, 7.98, 9.04], [1.82, 7.29, 4.82], [0.57, 7.85, 7.75], [2.38, 4.64, 2.05], [6.66, 6.41, 2.15], [1.18, 4.47, 6.97], [6.34, 0.17, 2.29], [4.98, 6.15, 7.6], [4.41, 4.71, 5.24], [7.0, 0.28, 7.11]], "N": [[7.74, 1.48, 6.82], [3.95, 0.39, 8.85], [1.34, 1.33, 8.14], [6.12, 0.05, 0.92], [5.87, 2.73, 8.96], [1.44, 2.32, 1.59], [8.2, 1.55, 0.31], [3.42, 2.76, 9.05]], "Si": [[3.01, 1.47, 7.92], [2.06, 3.57, 0.6], [7.47, 3.07, 0.26], [4.67, 8.15, 0.5], [2.55, 2.23, 2.95], [0.7, 1.21, 0.61], [0.25, 1.93, 7.03], [4.77, 1.63, 0.59], [7.41, 0.14, 8.91], [4.65, 3.92, 8.82]]}}, "density": {"method": "It's an input.", "g_per_cm3": 3.1}, "pressure": {"method": "The static pressure at that density, in r²SCAN+rVV10 by our DFT code.", "known_error": "It was within 1.5 GPa of VASP's in 19 films. It depends on the quench, and isn't a prediction of a deposited film's stress.", "caution": "Some of these results are doubtful; see the notes after them.", "gpa": 13.4, "notes_on_the_results": {"caution": ["At this density the quenched network is strongly compressed, so the values below aren't those of a film that is free of stress."]}}, "thermal_conductivity": {"method": "Calculated by the harmonic theory of Allen and Feldman, in r²SCAN+rVV10 without spin, by our plane-wave PAW DFT code. That relaxed the cell's atoms again at its volume, to 0.003 eV/Å, and found its force constants by perturbation theory, at 500 eV and the k-point (¼, ¼, ¼). They were interpolated to 4×4×4 wavevectors. The long-ranged forces of the Born charges are left out in this cell, where the filled and empty levels at that k-point, which may be a defect's, lie within 0.5 eV, and the levels there are smeared by 0.05 eV. A mode's diffusivity sums its couplings to the others by the heat flux, and we gave that sum's delta function a Gaussian's standard deviation of 2.7 meV, which is four spacings of the lower half of the modes. The modes have Bose–Einstein statistics, and the structure is frozen at every temperature. Anharmonicity, the long free paths of sound waves, any electrons' heat and a film's interfaces are left out.", "known_error": "It failed its check, and can read far too low. For 17 films of silicon nitride, silicon and carbon at room temperature, it gave a median 0.7 of the measured value, and 0.4 to 1.0 for eight in ten. It told them apart no better than one constant does. Hydrogenated silicon came out at a third of the measured value, and a bulk diamond-like carbon at under a tenth. Three carbon films read 0.8 to 1.5 at room temperature, and 0.4 to 0.9 at 100 K.", "cautions": ["Some of these results are doubtful; see the notes after them."], "at_300_k_w_per_m_k": 1.88, "along_x_y_and_z_at_300_k_w_per_m_k": [2.44, 1.32, 1.86], "by_temperature_w_per_m_k": {"100 K": 0.447, "150 K": 0.843, "200 K": 1.23, "250 K": 1.58, "300 K": 1.88, "400 K": 2.31, "500 K": 2.59, "600 K": 2.78}, "notes_on_the_results": {"cautions": ["In this cell, halving or doubling the Gaussian changes the value at 300 K by 10%.", "In this cell, halving or doubling the Gaussian changes the value at 100 K by 34%."]}}, "run_times": ["r²SCAN+rVV10 relaxation, perturbation theory and Allen–Feldman sums in our DFT code (103 atoms): 348 s on 16 vCPUs (AMD EPYC)."]}